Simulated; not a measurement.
{"formula": "C26H20N2O4S4", "space_group": "P-1", "property": "refractive index and optical absorption", "method": {"name": "r²SCAN+rVV10 by independent particles, moved to HSE06's gap, without excitons, local fields, phonons or spin–orbit coupling", "program": "dft", "known_error": "In our tests on three crystals of molecules or rare-gas atoms the refractive index was 6 to 9% too high, partly because their relaxed cells are denser than the measured ones."}, "notes": ["Local fields, which are strong in a molecule or a molecular ion, would lower the index most along its bonds, and can halve the birefringence, though they hardly changed a carbonate's.", "The onsets rest on HSE06's gap, which is too narrow in such crystals, and leave out excitons, which lower a real edge and so take back much of that error, or reverse it. In our two tests, that gap lay 0.3 and 0.4 eV above the measured edge of absorption.", "Coordinates of k are in the reciprocal axes of the conventional cell."], "caution": "The crystal's structure or ground state is in some doubt; see the notes after the results.", "values": {"refractive_index_at_long_wavelengths": 2.1, "electronic_permittivity": 4.64, "refractive_index_at_589_nm": 2.5, "refractive_index_at_589_nm_by_polarisation": {"at 47° from b": 1.73, "at 24° from a": 2.92, "at 40° from c": 2.76}, "birefringence_at_long_wavelengths": 1.119, "birefringence_at_589_nm": 1.189, "abbe_number": null, "onset_of_direct_absorption_at_1_per_μm_eV": 1.72, "onset_above_band_gap_eV": 0.0, "onset_of_direct_absorption_at_10_per_μm_eV": 1.84, "direct_absorption_at_589_nm_per_μm": 23, "efficiency_of_an_ideal_solar_cell_0.5_μm_thick_by_direct_absorption_percent": 25.3}, "structure": {"cell": {"a": 4.848, "b": 5.418, "c": 22.508, "alpha": 83.82, "beta": 91.99, "gamma": 81.71}, "sites": [["C", "2i", -0.0661, 0.225, 0.2286], ["C", "2i", 0.0105, 0.2833, 0.5734], ["C", "2i", 0.0587, 0.471, 0.5299], ["C", "2i", 0.1148, 0.6925, 0.9305], ["C", "2i", 0.1649, 0.2786, 0.6274], ["C", "2i", 0.0707, 0.5811, 0.1783], ["C", "2i", 0.2758, 0.6362, 0.8752], ["C", "2i", 0.1419, 0.3137, 0.2662], ["C", "2i", 0.2935, 0.8086, 0.9736], ["C", "2i", 0.2248, 0.5259, 0.2377], ["C", "2i", 0.3344, 0.4642, 0.6261], ["C", "2i", 0.5181, 0.5126, 0.6732], ["C", "2i", 0.4186, 0.6285, 0.2711], ["H", "2i", 0.0756, 0.177, 0.0834], ["H", "2i", -0.0527, 0.481, 0.0485], ["H", "2i", 0.1347, 0.8459, 0.434], ["H", "2i", 0.1523, 0.1494, 0.6671], ["H", "2i", 0.2001, 0.8217, 1.0168], ["H", "2i", 0.4289, 0.4662, 0.8853], ["H", "2i", 0.3868, 0.7921, 0.8605], ["H", "2i", 0.5016, 0.699, 0.9817], ["H", "2i", 0.3194, 0.9977, 0.9546], ["H", "2i", 0.4886, 0.2064, 0.7432], ["O", "2i", 0.194, 0.9511, 0.7616], ["O", "2i", 0.081, 0.7494, 0.1388], ["N", "2i", 0.097, 0.6074, 0.824], ["S", "2i", 0.2997, 0.6435, 0.5571], ["S", "2i", 0.3008, 0.2312, 0.3352]], "relaxed_in": "r²SCAN+rVV10", "starting_structure": "a measured one from the Crystallography Open Database"}, "ground_state": {"method": "r²SCAN+rVV10", "program": "dft", "energy_above_hull_meV_per_atom": 207, "magnetic_order": "none"}, "notes_on_the_results": {"notes": ["Every transition is moved up by 0.50 eV, which makes the least direct gap 1.72 eV, as in HSE06. That is also its band gap.", "The transition across r²SCAN+rVV10's least direct gap, at the zone-boundary point k = (0.5, 0.5, 0.5), is allowed: its Kane energy 2|p|²/m is 1.06 eV, as a mean over polarisations.", "Some polarisation reaches 1 per μm at 1.72 eV, but from 2.46 to 2.70 eV none does, and only at 3.18 eV do they all. The first polarisation lies at 46° from a and the last at 47° from b, 89° apart. In between, the strongest absorption falls back to 0.12 per μm, at 2.54 eV.", "Up to 9 eV, the mean ε₂, smoothed by 0.1 eV, has 6 peaks, of which the lowest in energy and the most prominent are 6.9 at 2.1 eV, 1.4 at 2.9 eV, 3.5 at 4.5 eV and 3.0 at 7.9 eV.", "Light of 589 nm lies above the direct gap, so the index there is the real part of a complex one, which we haven't tested and which can change fast with the wavelength. The mean index doesn't rise from 656 nm to 486, where it is 2.66 and 1.31, so it has no Abbe number.", "The mean indices, the absorption, its onsets and the efficiency are from n and k averaged over the three principal polarisations, whose permittivities are the eigenvalues of the complex tensor. The electronic permittivity is the mean of those eigenvalues in the static limit, and so needn't be the mean index squared. At 589 nm the three polarisations have indices of 1.59, 2.19 and 3.74, and coefficients 4πk/λ of 1.8, 0.54 and 67 per μm. The principal polarisations aren't all linear here, so their indices differ from those of linear ones, which give the birefringence. The onsets that are given for single polarisations are for linear ones, which needn't be these. Where the polarisations differ much, a real film or powder can be far from their mean, depending on its grains' size and orientation.", "Sunlight (AM1.5G) offers 21.9 mA/cm² above the band gap of 1.72 eV, of which a film 500 nm thick on a mirror, with no reflection at its front, absorbs 19.3. With only the radiative loss of a perfect absorber with that gap, a film's efficiency would be 25.3%.", "At photon energies where a polarisation has a negative ε₁ and an ε₂ under 0.05, it reflects light and hardly absorbs it, so its k counts as zero in the absorption, the onsets and the efficiency. That holds for a uniform film, and for these smeared lines, which have no far tails. Lines with tails could absorb much of that light, and so could a film of very fine grains, unless all three ε₁ are negative. Counting that k would raise the efficiency from 25.3 to 28.1%.", "The remaining notes are on the crystal's structure and ground state.", "The crystal's relaxation moved far from the starting structure.", "Its volume ends 10% smaller and its cell's a ends 8% shorter than in the measured structure from which it began. The calculation leaves out thermal and zero-point expansion.", "In our tests on crystals of molecules, so narrow a gap in r²SCAN+rVV10 was typically 25 to 40% narrower than HSE06's, which may itself be too narrow."]}, "run_times": {"this_property": ["HSE06 single point with band energies (56 atoms, 25 k-points, bands at 7 k-points): 30 s on 32 vCPUs (AMD EPYC).", "r²SCAN+rVV10 single point with independent-particle optics (56 atoms, 30 k-points, 230 bands, k·p interpolation between the k-points): 29 s on 16 vCPUs (AMD EPYC).", "r²SCAN+rVV10 single point with independent-particle optics (56 atoms, 30 k-points, 1 k-point for the optics, 68 empty bands): 34 s on 16 vCPUs (AMD EPYC).", "Together these used 33 vCPU-minutes."]}}